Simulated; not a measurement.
{"formula": "CoSeI", "space_group": "Pmmn", "property": "magnetic ground state among collinear orders", "method": {"name": "r²SCAN+rVV10", "program": "our DFT code", "known_error": "On oxides and halides that come out as metals without a U in our tests, it told rightly whether a magnet has a net moment or is an antiferromagnet in 25 of 44, and gave moments to 32 of 38 that have no magnetic order. Its competing phases and elements may have used any of our builds. Put on one zero, their energies agreed within 0.13 meV per atom in nine of ten, but about one magnetic run in fifty ended in another state."}, "notes": ["The moments are spins alone, and a site's is that within a sphere whose radius is about 0.4 of its atom's shortest bond.", "The values with spin–orbit coupling rest on a further run, with no atom moved and the spins started along c. All the others leave it out.", "The polarisation is averaged over about 0.1 eV.", "Moments that are too large can reverse the polarisation's sign, as they do in iron.", "In our tests, without rVV10, r²SCAN made most magnetic metals' net moments too large, a few by over half. A weak moment can be several times too large, and even a large one may not be real.", "Without a U, r²SCAN+rVV10 can turn an insulating oxide or halide with moments into a metal."], "caution": "Some of these results are doubtful; see the notes after them.", "values": {"magnetic_order": "ferromagnetic", "kind_of_order_is_decided_in_this_method": false, "net_moment_μB_per_formula_unit": 0.09, "magnetisation_T": 0.014, "site_moments_μB": {"Co": 0.22, "Se": -0.06}, "spin_polarisation_at_fermi_level_percent": 30, "with_spin_orbit": {"sizes_of_spin_moments_μB": {"Co": 0.22}, "net_spin_moment_μB_per_formula_unit": 0.08}, "without_it_on_the_same_k_points": {"sizes_of_spin_moments_μB": {"Co": 0.19}, "net_spin_moment_μB_per_formula_unit": 0.07}, "list_of_orders": [{"order": "parallel spins", "energy_meV_per_magnetic_atom": 0}, {"order": "spins opposed in none of the Co–Co pairs at 3.62 Å and all at 7.05 Å", "energy_meV_per_magnetic_atom": 1.1}, {"order": "spins opposed in 2/3 of the Co–Co pairs at 3.62 Å and half at 7.05 Å", "energy_meV_per_magnetic_atom": 3.2}, {"order": "no moments", "energy_meV_per_magnetic_atom": 4.4}]}, "structure": {"origin_choice": 2, "cell": {"a": 3.63, "b": 4.676, "c": 8.461}, "sites": [["Co", "2a", 0.25, 0.25, 0.1229], ["Se", "2b", 0.25, 0.75, 0.0584], ["I", "2b", 0.25, 0.75, 0.6623]], "relaxed_in": "r²SCAN+rVV10", "starting_structure": "a calculated one, made by putting other elements into a structure from the Materials Project or the Crystallography Open Database and relaxing it with the learned potential PET-OMat"}, "ground_state": {"method": "r²SCAN+rVV10", "program": "our DFT code", "energy_above_hull_meV_per_atom": 70}, "repeats": [{"of": "relaxation and ground state", "report": ["VASP relaxed CoSeI again in r²SCAN+rVV10, from our DFT code's structure but with its own starting spins, with VASP's own PAW files and energies of the elements. Our DFT code's values are in brackets.", "It has space group Pmmn, with a = 3.632 Å (3.630 Å), b = 4.683 Å (4.676 Å), c = 8.481 Å (8.461 Å), and no atom shifted by more than 0.006 Å within the cell.", "Formation energy: −0.232 eV per atom (−0.241).", "Volume: 24.04 Å³ per atom (23.94).", "Gap: 0.00 eV (0.00).", "Net moment: 0.09 μB per formula unit (0.09).", "Largest site moment: 0.25 μB (0.22).", "Magnetism: undecided, since the lowest states are too close to rank with confidence. The results here are for one of them, which is ferromagnetic, with a net moment of 0.09 μB per formula unit (μ₀M = 0.015 T). The pairs that Se bridges at over 140° are Co–Se–Co at 4.68 Å (154°). The moments within atomic spheres, whose radii are about 0.4 of each atom's shortest bond and so grow with it, are Co 0.25, Se −0.07 μB. DFT often gives a metal weak moments that the real one lacks, so these may not be real.", "This is the lowest state found from 13 collinear starts. On the structure relaxed from parallel spins, rougher runs with fewer k-points give the states these energies in meV per Co, by the share of Co–Co pairs that are opposed: parallel, 0; none at 3.62 Å and all at 7.08 Å, +0.8; 2/3 at 3.62 Å and all at 7.08 Å, +2.7; 2/3 at 3.62 Å and none at 7.08 Å, +2.7. With each relaxed and with the full k-points, the best other state lies 1.2 meV per Co higher. The list leaves out further states, from +3.3 up."], "run_times": {"this_calculation": ["VASP, r²SCAN+rVV10 single point, 12 runs (6 atoms, light settings): from 1.7 min (36 k-points, spin-polarised) to 12 min (210 k-points, spin-polarised) on 4 vCPUs, summing to 80 min.", "VASP, r²SCAN+rVV10 single point, 8 runs (12 atoms, spin-polarised, light settings): from 5.6 min (140 k-points) to 17 min (128 k-points) on 16 vCPUs, summing to 91 min.", "The learned potential PET-OMat, finite-difference Hessian to precondition DFT's relaxation, 3 runs: from 6 s to 10 s (both of those: 6 atoms) on 4 vCPUs (AMD EPYC), summing to 22 s.", "VASP, r²SCAN+rVV10 relaxation, 4 runs (spin-polarised): from 13 min (6 atoms, 336 k-points, 3 steps) to 31 min (12 atoms, 168 k-points, 3 steps) on 16 vCPUs (AMD EPYC), summing to 75 min.", "VASP, r²SCAN+rVV10 single point with band energies (6 atoms, 336 k-points, bands at 661 k-points, spin-polarised): 19 min on 16 vCPUs (AMD EPYC).", "Together these used 55 vCPU-hours."]}}], "notes_on_the_results": {"notes": ["By their coarse meshes of k-points, the list's energies can be several meV off.", "The magnetic order is undecided, since the lowest states are too close to rank with confidence. The values are for one of them. The pairs that Se bridges at over 140° are Co–Se–Co at 4.68 Å (154°). DFT often gives a metal weak moments that the real one lacks, so this one's may not be real.", "This is the lowest state found from 18 collinear starts. The list's distances and energies, per Co, are from rougher runs with fewer k-points, on the structure relaxed from parallel spins. With the two compared states relaxed and with the full k-points, the best other state lies 1.1 meV per Co higher."]}}